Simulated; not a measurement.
{"formula": "PtGaO2", "space_group": "R-3m", "property": "surface energy and work function", "of": {"face": "(1 0 -1 1)", "terminations": ["Pt, with O at 0.28 Å beneath it as cut", "O, with Ga at 0.97 Å beneath it as cut"]}, "method": {"name": "r²SCAN on a slab", "program": "dft", "known_error": "In our r²SCAN tests, work functions were 0.2 eV too low on average and up to 0.7 (37 faces of 16 crystals), and five elements' mean surface energies within 21% of measurement; compounds' are untested."}, "notes": ["The surface stress is rough: in our test on one face of a metal, it went from 0.8 to 1.9 N/m with the mesh and the thickness.", "The cut breaks 11.2 Ga–O (1.96 Å), 11.2 Pt–Pt (2.91 Å) and 5.6 Pt–O (2.03 Å) bonds per nm², for the two new faces together.", "The slab's two sides differ, so its energy and stress are their means, and any pair of numbers is in the order of the terminations.", "The slab is bare and stoichiometric. A learned potential (PET-OMat) chose its cut and starting positions, from which r²SCAN relaxed it, with its middle held. A reconstruction may have been missed, and no other thickness was tried.", "The values leave out spin–orbit coupling."], "values": {"mean_surface_energy_J_per_m2": 2.08, "work_function_eV": [5.65, 7.78], "mean_tensile_surface_stress_averaged_over_directions_N_per_m": 1.4, "outer_atoms_move_out_from_slab_middle_A": [{"Pt": -0.44}, {"O": 0.13}]}, "structure": {"cell": {"a": 2.912, "c": 18.305}, "sites": [["Pt", "3a", 0, 0, 0], ["Ga", "3b", 0, 0, 0.5], ["O", "6c", 0, 0, 0.1111]], "relaxed_in": "r²SCAN", "starting_structure": "a calculated one from the Alexandria database", "slab": {"atoms": 24, "thickness_A": 15.0, "surface_cell": {"a": 2.91, "b": 6.33, "gamma": 103.3}}}, "ground_state": {"method": "r²SCAN", "program": "dft", "energy_above_hull_meV_per_atom": 32, "magnetic_order": "none"}, "notes_on_the_results": {"notes": ["Another cut of this face gives 2.05 J/m².", "Another cut of this face gives 2.03 J/m²."]}, "run_times": {"this_property": ["The learned potential PET-OMat, first guess at the structure, which DFT may not use (4 atoms): 8 s on 4 vCPUs (AMD EPYC).", "The learned potential PET-OMat, screening and relaxations of candidate slabs, 3 runs (at most 112 atoms): from 36 s (1 face) to 4.6 min (12 faces) on 16 vCPUs (AMD EPYC), summing to 6.2 min.", "r²SCAN relaxation in a fixed cell, 5 runs (cell with vacuum): from 13 s (12 atoms, 169 k-points, 4 steps) to 1.8 min (48 atoms, 42 k-points, 6 steps) on 16 vCPUs (Intel Xeon), summing to 4.9 min.", "r²SCAN single point, 5 runs: from 28 s (24 atoms, 171 k-points, cell with vacuum) to 2.2 min (48 atoms, 90 k-points, cell with vacuum) on 16 vCPUs, summing to 6.2 min.", "r²SCAN single point, 4 runs: from 35 s (12 atoms, 361 k-points, cell with vacuum) to 65 s (4 atoms, 4,617 k-points) on 4 vCPUs (Intel Xeon), summing to 3.3 min.", "Together these used 4.8 vCPU-hours.", "These runs were for 5 cuts of its faces together."]}}